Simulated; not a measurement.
{"formula": "ZrSe3", "space_group": "P2_1/m", "property": "point defect", "of": {"defect": "interstitial H"}, "method": {"name": "HSE06 supercell at one k-point, with the atoms held where r²SCAN+rVV10 left them after a search in PBEsol, and corrected for its size", "program": "VASP 6.6.1, with our DFT code for the band gap and the permittivities, and pydefect 0.10.1 for the correction", "known_error": "Hydrogen's levels were 0.09 eV from measured ones on average in eight semiconductors."}, "notes": ["Charges from +1 to −1 were calculated, in a supercell of 48 atoms whose images lie 10.3 Å apart. There, at one mean-value k-point, away from Γ, VASP relaxed twelve defect structures with PBEsol, and then, with r²SCAN+rVV10, the best at each charge that the defect held. A relaxation stops, often at its first step in the second functional, once it is predicted to gain under 4 meV more in the first or 8 meV in the second, and that gain is counted. One that runs out of steps may have up to 50 meV left. The size correction (after Kumagai and Oba) uses a static permittivity of 6.9 to 17.4 by axis.", "Only its likeliest places were calculated, so a lower one may have been missed. Only the nearest neighbours are listed, so longer bonds may be left out."], "caution": "Some of these results are doubtful; see the notes after them.", "structure": {"cell": {"a": 5.438, "b": 3.762, "c": 9.494, "beta": 97.56}, "sites": [["Zr", "2e", 0.2144, 0.25, 0.3435], ["Se", "2e", 0.0446, 0.25, 0.8267], ["Se", "2e", 0.6141, 0.25, 0.8326], ["Se", "2e", 0.737, 0.25, 0.4456]], "relaxed_in": "r²SCAN+rVV10", "starting_structure": "a measured one from the Crystallography Open Database"}, "values": {"host_band_gap_eV": 1.04, "stable_charges": [1, -1], "further_charges_may_be_stable": true, "transition_levels": [{"charges": "+1/-1", "above_valence_band_eV": 0.99, "below_conduction_band_eV": 0.05}]}, "ground_state": {"method": "r²SCAN+rVV10", "program": "our DFT code", "energy_above_hull_meV_per_atom": 0, "magnetic_order": "none"}, "notes_on_the_results": {"notes": ["VASP then ran HSE06 on three of the defect's structures and on the perfect cell, with the atoms held. Those are the states that were stable in r²SCAN or might become so, and the hybrid hasn't tested any other charge. The valence-band top is the perfect cell's highest level, moved by r²SCAN's step from its k-point to the true top, and the gap of 1.0 eV is HSE06's by our DFT code.", "As the Fermi level rises through the gap, the defect's charge goes from +1 to −1. (+1/−1) lies 0.99 eV above the valence-band top and 0.05 eV below the conduction-band bottom. It takes more than one electron at once, but there the charge 0 lies 0.01 eV higher by a hydrogen-like estimate, so near that a negative U isn't shown.", "Counting from the valence-band top, the study from r²SCAN+rVV10's energies, in the same gap, has (+1/−1) at 0.91 eV.", "At a charge of +1, it has 1 Se at 1.58 Å. At a charge of −1, it has 2 Se at 1.65 to 1.67 Å.", "The level (+1/−1) lies so near the conduction-band bottom that the charge −1 may not be stable.", "The remaining notes are on the crystal's structure and ground state.", "At its size, the gap in r²SCAN+rVV10 is typically 20 to 40% too narrow, by our tests, and can be under half the real one."]}, "run_times": {"this_property": ["Our DFT code, r²SCAN single point, 2 runs (8 atoms): 15 s (48 k-points) and 20 s (210 k-points) on 4 vCPUs (Intel Xeon).", "Our DFT code, r²SCAN single point with band energies (8 atoms, 120 k-points, bands at 191 k-points): 21 s on 16 vCPUs (Intel Xeon).", "Our DFT code, r²SCAN single point with band energies, 4 runs (8 atoms, 120 k-points): from 7 s (bands at 4 k-points) to 17 s (bands at 29 k-points) on 4 vCPUs, summing to 49 s.", "Our DFT code, HSE06 single point with band energies (8 atoms, 80 k-points, bands at 4 k-points): 56 s on 16 vCPUs (AMD EPYC).", "Our DFT code, r²SCAN DFPT Γ-point phonons, permittivity and Born charges with their ground state (8 atoms, 120 k-points, 480-point k-mesh for the density and further k-points of its own for the field's response): 7.6 min on 16 vCPUs (Intel Xeon).", "pydefect, finite-size charge corrections, 14 runs: 2 to 3 s each on 4 vCPUs (AMD EPYC), summing to 34 s.", "Its runs, timed or not, include those on the perfect crystal, and the semilocal search for the defect's structures."]}}